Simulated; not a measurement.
{"formula": "C12H8CdN2O4S", "space_group": "P-42_1m", "property": "Bader charges", "method": {"name": "r²SCAN+rVV10, with Bader's analysis of the density", "program": "our DFT code", "known_error": "In our tests on over 100 crystals, our DFT code's and VASP's mean charges of an element differed by 0.01 e in the median, and by about 0.3 e at most, in perchlorates, where our DFT code's match a calculation with all the electrons."}, "notes": ["Sites are numbered by element in the order of the structure's list, and are given only where an element's atoms differ by 0.05 e or more.", "A Bader charge is not an oxidation state: in a salt it's usually smaller, and in an alloy it also counts how the atoms share the space.", "Our own script averages the atoms' charges, and gives any maximum of the density on a bond between two like atoms of a non-metal or metalloid to those atoms.", "The remaining notes are on the crystal's structure and ground state.", "The gap in r²SCAN+rVV10 is typically 20 to 30% too narrow, by our tests."], "structure": {"cell": {"a": 6.857, "c": 14.312}, "sites": [["N", "2c", 0, 0.5, 0.1275], ["N", "2c", 0, 0.5, 0.7987], ["H", "4e", 0.2128, 0.7128, 0.1341], ["H", "4e", 0.2116, 0.7116, 0.7937], ["H", "4e", 0.2222, 0.7222, 0.3075], ["H", "4e", 0.222, 0.722, 0.6183], ["Cd", "2c", 0, 0.5, 0.966], ["C", "2c", 0, 0.5, 0.322], ["C", "2c", 0, 0.5, 0.4208], ["C", "2c", 0, 0.5, 0.5055], ["C", "2c", 0, 0.5, 0.6042], ["C", "4e", 0.1191, 0.6191, 0.175], ["C", "4e", 0.1189, 0.6189, 0.7514], ["C", "4e", 0.124, 0.624, 0.2716], ["C", "4e", 0.1241, 0.6241, 0.6546], ["O", "8f", 0.0168, 0.8268, 0.9387], ["S", "2a", 0, 0, 0]], "relaxed_in": "r²SCAN+rVV10", "starting_structure": "a measured one from the Crystallography Open Database"}, "values": {"mean_charges_e": {"N": -1.31, "H": 0.11, "Cd": 1.41, "C": 0.16, "O": -1.42, "S": 4.08}, "charges_of_unlike_sites_e": {"H1": 0.16, "H2": 0.13, "H3": 0.08, "H4": 0.08, "C1": 0.07, "C2": -0.19, "C3": -0.18, "C4": 0.07, "C5": 0.55, "C6": 0.56, "C7": -0.02, "C8": -0.03}, "mean_basin_volumes_Å3": {"N": 13.5, "H": 6.0, "Cd": 14.7, "C": 11.4, "O": 15.8, "S": 3.5}}, "ground_state": {"method": "r²SCAN+rVV10", "program": "our DFT code", "energy_above_hull_meV_per_atom": 310, "magnetic_order": "none"}, "notes_on_the_results": {"notes": ["The basins leave out 13% of the cell, where the density is under 0.001 electrons per bohr³."]}, "run_times": {"this_property": ["Our DFT code, r²SCAN+rVV10 single point with Bader charges (56 atoms, 64 k-points): 59 s on 16 vCPUs (AMD EPYC)."]}}